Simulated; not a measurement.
{"formula": "BaFeO3", "space_group": "Pm-3m", "property": "Bader charges", "method": {"name": "r²SCAN+U (U = 2.5 eV on Fe), with Bader's analysis of the density", "program": "our DFT code", "known_error": "In our tests on over 100 crystals, our DFT code's and VASP's mean charges of an element differed by 0.01 e in the median, and by about 0.3 e at most, in perchlorates, where our DFT code's match a calculation with all the electrons."}, "notes": ["A Bader charge is not an oxidation state: in a salt it's usually smaller, and in an alloy it also counts how the atoms share the space.", "Our own script averages the atoms' charges, and gives any maximum of the density on a bond between two like atoms of a non-metal or metalloid to those atoms.", "Electrons between the atoms, as in an electride, count as an atom's unless the density has a maximum there.", "The remaining notes are on the crystal's structure and ground state.", "r²SCAN+U can choose the wrong magnetic order, or give one to a crystal that really has none."], "caution": "The crystal's structure or ground state is in some doubt; see the notes after the results.", "structure": {"cell": {"a": 3.962}, "sites": [["Ba", "1a", 0, 0, 0], ["Fe", "1b", 0.5, 0.5, 0.5], ["O", "3c", 0, 0.5, 0.5]], "relaxed_in": "r²SCAN+U (U = 2.5 eV on Fe)", "starting_structure": "a calculated one from the Materials Project"}, "values": {"mean_charges_e": {"Ba": 1.59, "Fe": 1.93, "O": -1.17}, "mean_basin_volumes_Å3": {"Ba": 19.8, "Fe": 7.1, "O": 11.7}}, "ground_state": {"method": "r²SCAN+U", "program": "our DFT code", "energy_above_hull_meV_per_atom": 48, "magnetic_order": "ferromagnetic"}, "notes_on_the_results": {"notes": ["The remaining notes are on the crystal's structure and ground state.", "The crystal lies 48 meV per atom above another structure of this formula, in space group R3m.", "The Fe ions lie on a symmetry axis and, by a rough count from the net moment, may have their d level partly filled, and no run started from a Jahn–Teller distortion that alternates from ion to ion. So r²SCAN+U could have missed a gap that needs such a distortion, or an order of the orbitals or charges.", "The crystal comes out as a metal with its U, which suits insulators: a U favours moments, and an order of charges or orbitals that would open a gap can be missed."]}, "run_times": {"this_property": ["Our DFT code, r²SCAN+U single point with Bader charges (5 atoms, 1,372 k-points, spin-polarised): 16 s on 4 vCPUs (AMD EPYC)."]}}